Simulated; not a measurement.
{"formula": "Ca3Ag8Zn", "space_group": "R3m", "property": "relaxed structure and formation energy", "method": {"name": "r²SCAN", "program": "dft", "known_error": "On alloys and other crystals with few anions or none in our tests, it missed measured formation enthalpies by 0.05 eV per atom and volumes by 1.5% on average. Its competing phases and elements may have used any of our builds. Put on one zero, their energies agreed within 0.13 meV per atom in nine of ten, but about one magnetic run in fifty ended in another state."}, "notes": ["A learned potential took the relaxation's first steps, and DFT finished it. No distortion of lower symmetry was looked for, except any that an order of spins or orbitals brings, so the crystal may be unstable against one.", "The hull is built from a list of measured and predicted phases of these elements, in the same method. Most of those were relaxed by a learned potential and then loosely by DFT, which in a few left the potential's cell as it was.", "In our tests the cohesive energies of 22 transition metals missed by 0.4 eV per atom on average, and a compound carries its elements' errors in proportion.", "The states at the Fermi level are averaged over about 0.1 eV.", "A label such as Ca1 counts that element's sites, in the structure's order.", "The formation energy is relative to fcc Ca, fcc Ag and hcp Zn.", "Our list of phases has no other structure of this formula, so none was compared."], "structure": {"cell": {"a": 5.626, "c": 27.561}, "sites": [["Ca", "3a", 0, 0, 0], ["Ca", "3a", 0, 0, 0.1303], ["Ca", "3a", 0, 0, 0.5203], ["Ag", "3a", 0, 0, 0.3192], ["Ag", "3a", 0, 0, 0.8198], ["Ag", "9b", 0.1667, 0.8333, 0.4022], ["Ag", "9b", 0.1679, 0.8321, 0.9034], ["Zn", "3a", 0, 0, 0.6453]], "relaxed_in": "r²SCAN", "before_relaxation": {"source": "a calculated one from the Alexandria database", "space_group": "R3m", "cell": {"a": 5.698, "c": 27.737}, "sites": [["Ca", "3a", 0, 0, 0], ["Ca", "3a", 0, 0, 0.1305], ["Ca", "3a", 0, 0, 0.5198], ["Ag", "3a", 0, 0, 0.3192], ["Ag", "3a", 0, 0, 0.8197], ["Ag", "9b", 0.1666, 0.8334, 0.4021], ["Ag", "9b", 0.1678, 0.8322, 0.9033], ["Zn", "3a", 0, 0, 0.6425]]}}, "values": {"formation_energy_eV_per_atom": -0.175, "energy_above_hull_meV_per_atom": 66, "cohesive_energy_eV_per_atom": 2.73, "band_gap_eV": 0.0, "states_at_fermi_level_per_eV_per_atom": 0.45, "unenhanced_sommerfeld_coefficient_mJ_per_K2_per_mol_of_atoms": 1.05, "density_g_per_cm3": 6.92, "volume_Å3_per_atom": 20.98, "magnetic_order": "none", "dimensions_of_bonding": 3, "is_polar": true, "nearest_neighbours_Å": {"Ag–Ag": 2.79, "Ag–Zn": 2.97, "Ca–Ag": 3.13}, "neighbours": {"Ca1": "12 Ag (3 at 3.13, 3 at 3.27 and 6 at 3.39 Å), 3 Zn at 3.30 Å and 1 Ca at 3.59 Å", "Ca2": "12 Ag (6 at 3.28, 3 at 3.31 and 3 at 3.35 Å) and 4 Ca (1 at 3.59 and 3 at 3.60 Å)", "Ca3": "12 Ag (6 at 3.13, 3 at 3.38 and 3 at 3.64 Å), 1 Zn at 3.45 Å and 3 Ca at 3.60 Å", "Ag1": "6 Ag (3 at 2.79 and 3 at 2.81 Å), 3 Zn at 3.25 Å and 3 Ca at 3.27 Å [distorted icosahedron]", "Ag2": "6 Ag (3 at 2.82 and 3 at 2.84 Å) and 6 Ca (3 at 3.31 and 3 at 3.38 Å) [icosahedron]", "Ag3": "6 Ag (5 at 2.81 and 1 at 2.84 Å), 1 Zn at 2.97 Å and 5 Ca (2 at 3.28, 2 at 3.39 and 1 at 3.64 Å) [icosahedron]", "Ag4": "6 Ag (3 at 2.79, 1 at 2.82 and 2 at 2.83 Å), 4 Ca (3 at 3.13 and 1 at 3.35 Å) and 2 Zn at 3.50 Å [distorted icosahedron]", "Zn": "12 Ag (3 at 2.97, 3 at 3.25 and 6 at 3.50 Å) and 4 Ca (3 at 3.30 and 1 at 3.45 Å)"}, "lowest_mixture_of_other_formulas": [{"formula": "Ca2Ag7", "space_group": "Cmcm", "share_of_atoms": 0.5, "formation_energy_eV_per_atom": -0.218, "structure_is_from": "the Materials Project"}, {"formula": "CaAg2Zn", "space_group": "Pnma", "share_of_atoms": 0.333, "formation_energy_eV_per_atom": -0.258, "structure_is_by_analogy": true}, {"formula": "CaAg2", "space_group": "Imma", "share_of_atoms": 0.167, "formation_energy_eV_per_atom": -0.28, "structure_is_from": "the Materials Project"}], "energy_above_that_mixture_meV_per_atom": 66}, "notes_on_the_results": {"notes": ["No lower state came from starting with parallel or opposed spins."]}, "run_times": {"relaxation_and_ground_state": ["The learned potential PET-MAD, first guess at the structure, which DFT may not use (12 atoms): 16 s on 4 vCPUs (Intel Xeon).", "r²SCAN single point, 10 runs (12 atoms): from 17 s (196 k-points, light settings) to 63 s (196 k-points, spin-polarised, light settings) on 4 vCPUs, summing to 7.0 min.", "r²SCAN single point, 2 runs (24 atoms, spin-polarised, light settings): 24 s (98 k-points) and 55 s (100 k-points) on 16 vCPUs (AMD EPYC).", "r²SCAN relaxation (12 atoms, 196 k-points, 4 steps): 11 s on 16 vCPUs (AMD EPYC).", "r²SCAN single point with band energies (12 atoms, 196 k-points, bands at 98 k-points): 27 s on 16 vCPUs (Intel Xeon).", "Together these used 60 vCPU-minutes."]}}